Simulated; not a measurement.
{"formula": "Cs2PuF6", "space_group": "P-3m1", "property": "relaxed structure and formation energy", "method": {"name": "r²SCAN", "program": "dft", "known_error": "On compounds of Pa to Cm in our tests, with or without rVV10, it missed over 50 measured formation enthalpies by 0.07 to 0.08 eV per atom and 147 volumes by 2.2% on average."}, "notes": ["A learned potential took the relaxation's first steps, and DFT finished it. No distortion of lower symmetry was looked for, except any that an order of spins or orbitals brings, so the crystal may be unstable against one.", "The values with spin–orbit coupling rest on a further run, with no atom moved and the spins started along c. All the others leave it out. With Pa to Cm we haven't tested the coupling's effect on the formation energy against measurement, and it can differ much between functionals and between programs.", "The hull is built from a list of measured and predicted phases of these elements, in the same method. Most of those were relaxed by a learned potential and then loosely by DFT, which in a few left the potential's cell as it was.", "In our tests the cohesive energies of Th to Cm missed by up to 1 eV per atom.", "The density takes Pu's mass number as 244.", "The formation energy is relative to bcc Cs, distorted δ-Pu (not its usual form, antiferromagnetic in r²SCAN, unlike the real metal) and F₂ molecules.", "Our list of phases has no other structure of this formula, so none was compared.", "A partly filled 5f shell has several states in r²SCAN, and a calculation can end in one that is up to 0.1 eV per atom above the lowest, with another gap and another ranking of the magnetic orders.", "The moments on plutonium are the spins alone, without the orbital moment, which opposes the spin and is usually as large or larger. The real moments on plutonium, and their order, may be quite different, or they may vanish.", "Plutonium has no stable isotope, so this crystal is radioactive.", "With spin–orbit coupling a gap in r²SCAN is usually too narrow, so it needn't be nearer the real one than the gap without.", "r²SCAN can choose the wrong magnetic order, or give one to a crystal that really has none."], "caution": "Some of these results are doubtful; see the notes after them.", "structure": {"cell": {"a": 6.616, "c": 4.917}, "sites": [["Cs", "2d", "1/3", "2/3", 0.2953], ["Pu", "1a", 0, 0, 0], ["F", "6i", 0.1603, 0.8397, 0.7693]], "relaxed_in": "r²SCAN", "before_relaxation": {"source": "a calculated one, made by putting other elements into a structure from the Materials Project or the Crystallography Open Database and relaxing it with the learned potential PET-OMat", "space_group": "P-3m1", "cell": {"a": 6.639, "c": 5.258}, "sites": [["Cs", "2d", "1/3", "2/3", 0.3184], ["Pu", "1a", 0, 0, 0], ["F", "6i", 0.1571, 0.8429, 0.7747]]}}, "values": {"formation_energy_eV_per_atom": -3.552, "energy_above_hull_meV_per_atom": 0, "cohesive_energy_eV_per_atom": 4.65, "band_gap_eV": 1.59, "gap_is_direct": false, "least_direct_gap_eV": 1.61, "density_g_per_cm3": 5.56, "volume_Å3_per_atom": 20.71, "magnetic_order": "ferromagnetic", "kind_of_order_is_decided_in_this_method": false, "net_moment_μB_per_formula_unit": 4.0, "formation_energy_with_spin_orbit_eV_per_atom": -3.566, "band_gap_with_spin_orbit_eV": 1.29, "dimensions_of_bonding": 3, "is_polar": false, "nearest_neighbours_Å": {"Pu–F": 2.16, "Cs–F": 3.06}, "neighbours": {"Cs": "12 F (3 at 3.06, 3 at 3.26 and 6 at 3.32 Å) [CsF₁₂ anticuboctahedron]", "Pu": "6 F at 2.16 Å [PuF₆ octahedron, angles 85 to 95°]", "F": "1 Pu at 2.16 Å and 4 Cs (1 at 3.06, 1 at 3.26 and 2 at 3.32 Å)"}, "lowest_mixture_of_other_formulas": [{"formula": "Cs3PuF7", "space_group": "Cm", "share_of_atoms": 0.764, "formation_energy_eV_per_atom": -3.447, "structure_is_by_analogy": true}, {"formula": "CsPu3F13", "space_group": "Pmc2_1", "share_of_atoms": 0.236, "formation_energy_eV_per_atom": -3.846, "structure_is_by_analogy": true}], "energy_above_that_mixture_meV_per_atom": -11}, "notes_on_the_results": {"notes": ["The lowest orders that were compared lie within 1 meV per magnetic atom of each other, so in this method the crystal would order only below about 10 K, if at all, unless other pairs of spins couple more strongly.", "The relaxed crystal is itself among the listed phases, one from OQMD.", "The magnetic order is undecided, since the lowest states are too close to rank with confidence.", "A distortion to a lower symmetry strains the crystal by up to 0.4% and shifts atoms by up to 0.03 Å, which is averaged out in the structure that is given.", "The band gap is indirect, from Γ to L. Both edges of the gap belong to the majority spin. The least direct gap within one spin lies at A. r²SCAN puts the filled 5f levels of plutonium too high and the empty ones too low, so the real gap may be much wider than r²SCAN's, as it was by 1.5 to 2 eV in our tests of three dioxides.", "A run with spin–orbit coupling can settle in several states, so it was started both afresh and from the saved density of a run without the coupling. The start from the density gives the values with the coupling, since it ended 58 meV per Pu atom below the fresh start, which had a gap of 1.61 eV. These starts can't rule out a still lower state. Each run that read the density was on the DFT code, and its time includes a repeat of the run that saved it."]}, "run_times": {"relaxation_and_ground_state": ["r²SCAN single point, 9 runs (spin-polarised): from 10 s (9 atoms, 36 k-points, light settings) to 50 s (18 atoms, 24 k-points, light settings) on 4 vCPUs, summing to 4.0 min.", "r²SCAN single point, 3 runs (spin-polarised): from 24 s (9 atoms, 192 k-points) to 69 s (18 atoms, 126 k-points) on 16 vCPUs (AMD EPYC), summing to 2.3 min.", "r²SCAN relaxation (9 atoms, 60 k-points, spin-polarised, 8 steps): 91 s on 4 vCPUs (Intel Xeon).", "r²SCAN relaxation (18 atoms, 126 k-points, spin-polarised, 7 steps): 2.4 min on 16 vCPUs (AMD EPYC).", "r²SCAN single point with band energies, 2 runs (9 atoms, 192 k-points, spin-polarised): 21 s (bands at 53 k-points) and 42 s (bands at 108 k-points) on 16 vCPUs (AMD EPYC).", "r²SCAN single point with band energies (9 atoms, 32 k-points, bands at 15 k-points, spin-polarised): 27 s on 4 vCPUs (AMD EPYC).", "r²SCAN+SOC single point with band energies (9 atoms, 32 k-points, bands at 15 k-points): 35 s on 16 vCPUs (AMD EPYC).", "r²SCAN+SOC single point with band energies, 2 runs (9 atoms, 32 k-points): 2.5 min (bands at 15 k-points) and 8.3 min (with a search for the band edges over many further k-points) on 4 vCPUs (Intel Xeon).", "Together these used 2.8 vCPU-hours."]}}